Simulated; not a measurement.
{"formula": "Cs3Sm2HoTe6", "space_group": "C2/m", "property": "effective masses", "method": {"name": "r²SCAN+rVV10 without spin–orbit coupling or phonons, as the bare bands' conductivity masses, averaged over each edge's carriers at 300 K", "program": "Our DFT code and BoltzTraP2 26.3.1", "known_error": "We have no test with 4f electrons in the core, and in our tests against HSE06 with spin–orbit coupling, r²SCAN's mean masses were 8% off for the electrons of 12 semiconductors and 13% off for the holes of nine, which were mostly too light."}, "notes": ["A carrier's mass is the harmonic mean over directions.", "The distance to the next band is the least at one k-point, among the states within 0.1 eV of the edge.", "Spin–orbit coupling on its heavy atoms can change the masses markedly.", "Real 4f levels, which are left out, can lie within the gap, and then take the place of a band edge.", "Coordinates of k are in the reciprocal axes of the conventional cell.", "The remaining notes are on the crystal's structure and ground state.", "Sm and Ho are calculated as trivalent, with their 4f electrons held in the core, so those moments and levels are left out. Their PAW files are pslibrary's, regenerated with an added f projector that was set by agreement with VASP.", "Sm's empty 4f level may really lie below the conduction band, and narrow the gap.", "The gap in r²SCAN+rVV10 is typically 20 to 30% too narrow, by our tests.", "With spin–orbit coupling a gap in r²SCAN+rVV10 is usually too narrow, so it needn't be nearer the real one than the gap without.", "The ground state's values with spin–orbit coupling are our DFT code's without it, plus the changes that VASP finds in r²SCAN, since our DFT code can't add it with our PAW files that hold 4f electrons in the core."], "caution": "The crystal's structure or ground state is in some doubt; see the notes after the results.", "values": {"electron_mass_mₑ": 0.46, "electron_masses_by_direction_mₑ": {"along b": 0.41, "along a": 0.41, "normal to the ab plane": 0.61}, "electron_density_of_states_mass_mₑ": 1.2, "effective_density_of_conduction_states_at_300_K_per_cm3": 3.3e+19, "conduction_bottom_at": "zone-boundary point k = (0, 1, 0)", "distance_to_the_next_conduction_band_eV": 0.28, "hole_mass_mₑ": 0.53, "hole_masses_by_direction_mₑ": {"along a": 0.38, "along b": 0.38, "normal to the ab plane": 2.6}, "hole_density_of_states_mass_mₑ": 1.1, "effective_density_of_valence_states_at_300_K_per_cm3": 2.8e+19, "valence_top_at": "Γ", "distance_to_the_next_valence_band_eV": 0.0}, "structure": {"cell": {"a": 7.86, "b": 13.613, "c": 9.244, "beta": 106.47}, "sites": [["Cs", "2a", 0, 0, 0], ["Cs", "4g", 0, 0.3311, 0], ["Sm", "4h", 0, 0.1664, 0.5], ["Ho", "2d", 0, 0.5, 0.5], ["Te", "4i", 0.2372, 0, 0.6941], ["Te", "8j", 0.2281, 0.3362, 0.693]], "relaxed_in": "r²SCAN+rVV10", "starting_structure": "a calculated one from the Alexandria database"}, "ground_state": {"method": "r²SCAN+rVV10", "program": "our DFT code", "energy_above_hull_meV_per_atom": 2, "magnetic_order_without_4f_moments": "none"}, "notes_on_the_results": {"notes": ["Two bands meet at the valence top, to within 5 meV.", "The remaining notes are on the crystal's structure and ground state.", "The ground state's band edges weren't searched for again with spin–orbit coupling, so its gap with that may be too wide."]}, "run_times": {"this_property": ["Our DFT code, r²SCAN+rVV10 single point with band energies, 6 runs (12 atoms, 3×3×3 k-mesh): from 9 s (bands at 38 k-points) to 40 s (bands at 320 k-points) on 16 vCPUs, summing to 2.3 min.", "BoltzTraP2, band interpolation and Boltzmann transport (12 atoms, 6 bands, 777 irreducible k-points): 15 s on 4 vCPUs (AMD EPYC).", "Together these used 38 vCPU-minutes."]}}